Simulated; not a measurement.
{"material": "β-Al₀.₅In₀.₅GaO₃/β-Al₁.₅In₀.₅O₃ on β-Al₀.₅In₀.₅GaO₃(−201)", "family": "junctions of β-Ga₂O₃'s alloys", "design": {"substrate": "beta-Al0.5In0.5GaO3", "face": "-201", "first": "beta-Al0.5In0.5GaO3", "second": "beta-Al1.5In0.5O3"}, "junction": "β-Al₀.₅In₀.₅GaO₃/β-Al₁.₅In₀.₅O₃ on β-Al₀.₅In₀.₅GaO₃(−201)", "structure": "β-gallia", "substrate": "β-Al₀.₅In₀.₅GaO₃", "face": "(−201)", "method": {"program": "dft", "version": "0.2.0 for most permittivities and relaxations of superlattices", "settings": "PAW at 520 eV. Each layer is relaxed in r²SCAN as a strained bulk crystal. Its band edges are those of a dielectric-dependent hybrid, which is PBE0 with its share of exact exchange set once to the inverse of the layer's electronic permittivity in r²SCAN. r²SCAN adds the shifts from a finer k-mesh and from spin–orbit coupling. The potentials at the atoms of an r²SCAN superlattice line up the two layers, whose middles are held while the interfaces relax, and the barriers are the mean of its two interfaces'."}, "check_against_measurements": {"summary": "The barrier for electrons was compared with 10 measured junctions of β-(Al,Ga)₂O₃ on β-Ga₂O₃ (Bhuiyan et al., 2020, 2021 and 2023; Wakabayashi et al., 2018), each a valence offset from photoemission plus measured gaps, with up to 52% Al, which was rounded to eighths. Its mean error was 0.07 eV in a value and 0.12 eV in a change between two junctions, but nine of the ten come from one laboratory and are uncertain by 0.15 to 0.2 eV, and four are on (100), which isn't offered here since its calculated value depends by up to 0.2 eV on where the alloy's cell is cut. The barrier for holes, on which the type of alignment rests, failed its check, and the face's effect, alloys with In or more Al, other substrates and the gaps are unchecked.", "properties": {"barrier for electrons": {"bar": "met", "least_change_taken_as_resolved": "0.2 eV"}}, "failed": {"barrier for holes": "an error in a change of 0.133 eV, against a bar of 0.06 and 0.125 for predicting no change"}}, "warnings": "An alloy is one small ordered cell, the interfaces are undoped, and the atoms don't vibrate. Whether a layer could be grown, or would relax its strain, separate or take another structure, is untested.", "definitions": "The barrier for electrons is the second layer's conduction edge less the first's, and that for holes is the first's valence edge less the second's. Of the four methods, the last is the result, and the only one that the check against measurements speaks of. The substrate only sets the lattice in the plane. Strain is positive under tension, against a lattice that in an alloy is interpolated linearly between calculated ones.", "barriers_from_the_first_layer_into_the_second_eV": {"r²SCAN": {"electrons": 0.747, "holes": 0.228}, "HSE06": {"electrons": 0.681, "holes": 0.267}, "dielectric-dependent hybrid": {"electrons": 0.802, "holes": 0.506}, "that hybrid with spin–orbit coupling": {"electrons": 0.802, "holes": 0.506}}, "calculated_alignment": "straddling (type I)", "layers": [{"material": "β-Al₀.₅In₀.₅GaO₃", "is_an_ordered_model_of_an_alloy": true, "strains_along_the_cell_vectors_in_the_plane_percent": [0.0, 0.0], "principal_strains_in_the_plane_percent": [0.0, 0.0], "strain_along_the_growth_percent": 0.1, "mean_bonds_A": {"In–O": 2.143, "Al–O": 1.974, "Ga–O in tetrahedra": 1.85}, "electronic_permittivity_r2scan": 3.63, "share_of_exact_exchange": 0.275, "orbitals_of_the_edges_r2scan": {"valence": {"O 2p": 0.985, "Ga 3d": 0.009}, "conduction": {"O 2s": 0.279, "O 2p": 0.084, "In 5s": 0.232, "In 5p": 0.011, "Al 3s": 0.076, "Ga 4s": 0.31, "Ga 4p": 0.006}}, "gap_eV": {"r²SCAN": 2.642, "HSE06": 3.717, "dielectric-dependent hybrid": 4.686, "that hybrid with spin–orbit coupling": 4.688}, "structure_before_relaxing_A": {"symbols": ["O", "O", "O", "O", "O", "O", "O", "O", "O", "O", "O", "O", "In", "Al", "In", "Al", "Ga", "Ga", "Ga", "Ga"], "cell": [[15.11886, 0.0, 0.0], [0.0, 3.1, 0.0], [3.470279, 0.0, 4.730629]], "positions": [[3.368613, 0.0, 1.026547], [10.928043, 1.55, 1.026547], [13.387709, 0.0, 1.040738], [5.828279, 1.55, 1.040738], [8.418578, 0.0, 1.253617], [15.978008, 1.55, 1.253617], [10.17056, 0.0, 3.477013], [2.61113, 1.55, 3.477013], [5.201429, 0.0, 3.689891], [12.760859, 1.55, 3.689891], [15.220525, 0.0, 3.704083], [7.661095, 1.55, 3.704083], [5.161234, 0.0, 0.028384], [12.720664, 1.55, 0.028384], [13.427904, 0.0, 4.702246], [5.868475, 1.55, 4.702246], [15.09422, 0.0, 1.821292], [7.53479, 1.55, 1.821292], [3.494919, 0.0, 2.909337], [11.054349, 1.55, 2.909337]]}, "structure_after_relaxing_A": {"symbols": ["O", "O", "O", "O", "O", "O", "O", "O", "O", "O", "O", "O", "In", "Al", "In", "Al", "Ga", "Ga", "Ga", "Ga"], "cell": [[15.11886, 0.0, 0.0], [0.0, 3.1, 0.0], [3.51796, 0.0, 4.73552]], "positions": [[3.180932, 0.0, 1.068217], [11.200852, 1.55, 1.018442], [13.520293, 0.0, 0.921948], [5.813113, 1.55, 1.156184], [8.342641, 0.0, 1.351934], [15.982723, 1.55, 1.230722], [10.294179, 0.0, 3.383586], [2.654097, 1.55, 3.504798], [5.116526, 0.0, 3.813572], [12.823706, 1.55, 3.579336], [15.455888, 0.0, 3.667303], [7.435967, 1.55, 3.717078], [5.072847, 0.0, -0.0168], [12.875188, 1.55, -0.016568], [13.563972, 0.0, 4.75232], [5.761631, 1.55, 4.752088], [15.159892, 0.0, 1.800956], [7.468914, 1.55, 1.864836], [3.476928, 0.0, 2.934565], [11.167905, 1.55, 2.870684]]}}, {"material": "β-Al₁.₅In₀.₅O₃", "is_an_ordered_model_of_an_alloy": true, "strains_along_the_cell_vectors_in_the_plane_percent": [1.87, 2.14], "principal_strains_in_the_plane_percent": [1.87, 2.14], "strain_along_the_growth_percent": -1.39, "mean_bonds_A": {"In–O": 2.155, "Al–O": 1.985, "Al–O in tetrahedra": 1.783}, "electronic_permittivity_r2scan": 3.24, "share_of_exact_exchange": 0.309, "orbitals_of_the_edges_r2scan": {"valence": {"O 2p": 0.969, "Al 3p": 0.021}, "conduction": {"O 2s": 0.281, "O 2p": 0.087, "In 5s": 0.326, "In 5p": 0.017, "Al 3s": 0.282, "Al 3p": 0.007}}, "gap_eV": {"r²SCAN": 3.617, "HSE06": 4.665, "dielectric-dependent hybrid": 5.994, "that hybrid with spin–orbit coupling": 5.996}, "structure_before_relaxing_A": {"symbols": ["O", "O", "O", "O", "O", "O", "O", "O", "O", "O", "O", "O", "In", "Al", "In", "Al", "Al", "Al", "Al", "Al"], "cell": [[15.11886, 0.0, 0.0], [0.0, 3.1, 0.0], [3.373291, 0.0, 4.599167]], "positions": [[3.347567, 0.0, 0.998019], [10.906997, 1.55, 0.998019], [13.366372, 0.0, 1.011817], [5.806942, 1.55, 1.011817], [8.392876, 0.0, 1.218779], [15.952306, 1.55, 1.218779], [10.099274, 0.0, 3.380387], [2.539844, 1.55, 3.380387], [5.125779, 0.0, 3.58735], [12.685208, 1.55, 3.58735], [15.144584, 0.0, 3.601147], [7.585154, 1.55, 3.601147], [5.160652, 0.0, 0.027595], [12.720082, 1.55, 0.027595], [13.331498, 0.0, 4.571572], [5.772069, 1.55, 4.571572], [15.056879, 0.0, 1.770679], [7.497449, 1.55, 1.770679], [3.435271, 0.0, 2.828487], [10.994701, 1.55, 2.828487]]}, "structure_after_relaxing_A": {"symbols": ["O", "O", "O", "O", "O", "O", "O", "O", "O", "O", "O", "O", "In", "Al", "In", "Al", "Al", "Al", "Al", "Al"], "cell": [[15.11886, 0.0, 0.0], [0.0, 3.1, 0.0], [3.498258, 0.0, 4.589833]], "positions": [[3.178559, 0.0, 1.07295], [11.24277, 1.55, 1.041445], [13.60474, -0.0, 0.911563], [5.911343, 1.55, 1.029143], [8.275377, 0.0, 1.373346], [15.940297, 1.55, 1.225697], [10.34174, -0.0, 3.216488], [2.67682, 1.55, 3.364137], [5.012377, 0.0, 3.67827], [12.705774, 1.55, 3.56069], [15.438558, -0.0, 3.516883], [7.374347, 1.55, 3.548389], [5.06262, -0.0, -0.055594], [12.902255, 1.55, -0.003321], [13.554497, 0.0, 4.645427], [5.714862, 1.55, 4.593154], [15.202178, -0.0, 1.719341], [7.472586, 1.55, 1.769509], [3.414939, 0.0, 2.870493], [11.144531, 1.55, 2.820324]]}}], "superlattice": {"thicknesses_A": {"β-Al₀.₅In₀.₅GaO₃": 14.2, "β-Al₁.₅In₀.₅O₃": 13.8}, "atoms_held": [1, 4, 7, 10, 13, 16, 19, 22, 25, 28, 31, 34, 37, 40, 43, 46, 49, 52, 55, 58, 61, 64, 67, 70, 73, 76, 79, 82, 85, 88, 91, 94, 97, 100, 103, 106, 109, 112, 115, 118], "structure_before_relaxing_A": {"symbols": ["O", "O", "O", "O", "O", "O", "O", "O", "O", "O", "O", "O", "O", "O", "O", "O", "O", "O", "O", "O", "O", "O", "O", "O", "O", "O", "O", "O", "O", "O", "O", "O", "O", "O", "O", "O", "In", "In", "In", "Al", "Al", "Al", "In", "In", "In", "Al", "Al", "Al", "Ga", "Ga", "Ga", "Ga", "Ga", "Ga", "Ga", "Ga", "Ga", "Ga", "Ga", "Ga", "O", "O", "O", "O", "O", "O", "O", "O", "O", "O", "O", "O", "O", "O", "O", "O", "O", "O", "O", "O", "O", "O", "O", "O", "O", "O", "O", "O", "O", "O", "O", "O", "O", "O", "O", "O", "In", "In", "In", "Al", "Al", "Al", "In", "In", "In", "Al", "Al", "Al", "Al", "Al", "Al", "Al", "Al", "Al", "Al", "Al", "Al", "Al", "Al", "Al"], "cell": [[15.11886, 0.0, 0.0], [0.0, 3.1, 0.0], [5.929794, 0.0, 27.976059]], "positions": [[3.180932, 0.0, 1.068217], [6.698892, 0.0, 5.803737], [10.216852, 0.0, 10.539257], [11.200852, 1.55, 1.018442], [14.718812, 1.55, 5.753962], [3.117912, 1.55, 10.489482], [13.520293, 0.0, 0.921948], [1.919393, 0.0, 5.657468], [5.437353, 0.0, 10.392988], [5.813113, 1.55, 1.156184], [9.331073, 1.55, 5.891704], [12.849033, 1.55, 10.627224], [8.342641, 0.0, 1.351934], [11.860601, 0.0, 6.087454], [15.378561, 0.0, 10.822974], [0.863863, 1.55, 1.230722], [4.381823, 1.55, 5.966242], [7.899783, 1.55, 10.701762], [10.294179, 0.0, 3.383586], [13.812139, 0.0, 8.119106], [17.330099, 0.0, 12.854626], [2.654097, 1.55, 3.504798], [6.172057, 1.55, 8.240318], [9.690017, 1.55, 12.975838], [5.116526, 0.0, 3.813572], [8.634486, 0.0, 8.549092], [12.152446, 0.0, 13.284612], [12.823706, 1.55, 3.579336], [16.341666, 1.55, 8.314856], [4.740766, 1.55, 13.050376], [15.455888, 0.0, 3.667303], [3.854988, 0.0, 8.402823], [7.372948, 0.0, 13.138343], [7.435967, 1.55, 3.717078], [10.953927, 1.55, 8.452598], [14.471887, 1.55, 13.188118], [11.002641, 0.0, 27.959259], [8.590807, 0.0, 4.71872], [12.108767, 0.0, 9.45424], [18.804982, 1.55, 27.959491], [1.274288, 1.55, 4.718952], [4.792248, 1.55, 9.454472], [13.563972, 0.0, 4.75232], [17.081932, 0.0, 9.48784], [5.481032, 0.0, 14.22336], [5.761631, 1.55, 4.752088], [9.279591, 1.55, 9.487608], [12.797551, 1.55, 14.223128], [15.159892, 0.0, 1.800956], [3.558992, 0.0, 6.536476], [7.076952, 0.0, 11.271996], [7.468914, 1.55, 1.864836], [10.986874, 1.55, 6.600356], [14.504834, 1.55, 11.335876], [3.476928, 0.0, 2.934565], [6.994888, 0.0, 7.670085], [10.512848, 0.0, 12.405605], [11.167905, 1.55, 2.870684], [14.685865, 1.55, 7.606204], [3.084965, 1.55, 12.341724], [13.73244, 0.0, 15.27951], [17.230697, 0.0, 19.869343], [5.610096, 0.0, 24.459176], [6.677791, 1.55, 15.248005], [10.176049, 1.55, 19.837838], [13.674307, 1.55, 24.427671], [9.03976, 0.0, 15.118123], [12.538019, 0.0, 19.707956], [16.036277, 0.0, 24.297789], [16.465224, 1.55, 15.235703], [4.844622, 1.55, 19.825536], [8.342879, 1.55, 24.415369], [3.710398, 0.0, 15.579906], [7.208655, 0.0, 20.169739], [10.706914, 0.0, 24.759572], [11.375318, 1.55, 15.432257], [14.873576, 1.55, 20.02209], [18.371834, 1.55, 24.611923], [5.776761, 0.0, 17.423048], [9.275019, 0.0, 22.012881], [12.773277, 0.0, 26.602714], [13.2307, 1.55, 17.570697], [16.728959, 1.55, 22.16053], [20.227216, 1.55, 26.750363], [15.566258, 0.0, 17.88483], [19.064516, 0.0, 22.474663], [7.443914, 0.0, 27.064496], [8.140795, 1.55, 17.76725], [11.639053, 1.55, 22.357083], [15.137311, 1.55, 26.946916], [10.873578, 0.0, 17.723443], [14.371836, 0.0, 22.313276], [17.870094, 0.0, 26.903109], [17.928228, 1.55, 17.754949], [6.307626, 1.55, 22.344782], [9.805884, 1.55, 26.934615], [15.6165, 0.0, 14.150966], [3.995899, 0.0, 18.740799], [7.494157, 0.0, 23.330632], [8.337276, 1.55, 14.203239], [11.835534, 1.55, 18.793072], [15.333792, 1.55, 23.382905], [8.989517, 0.0, 18.851987], [12.487776, 0.0, 23.44182], [10.05624, 0.0, 0.055594], [16.268743, 1.55, 18.799714], [19.767, 1.55, 23.389547], [2.216604, 1.55, 0.003321], [10.637198, 0.0, 15.925901], [14.135457, 0.0, 20.515734], [17.633714, 0.0, 25.105567], [18.026466, 1.55, 15.976069], [6.405864, 1.55, 20.565902], [9.904123, 1.55, 25.155735], [13.96882, 0.0, 17.077053], [17.467078, 0.0, 21.666886], [5.846475, 0.0, 26.256719], [6.579552, 1.55, 17.026884], [10.07781, 1.55, 21.616717], [13.576068, 1.55, 26.20655]]}, "structure_after_relaxing_A": {"symbols": ["O", "O", "O", "O", "O", "O", "O", "O", "O", "O", "O", "O", "O", "O", "O", "O", "O", "O", "O", "O", "O", "O", "O", "O", "O", "O", "O", "O", "O", "O", "O", "O", "O", "O", "O", "O", "In", "In", "In", "Al", "Al", "Al", "In", "In", "In", "Al", "Al", "Al", "Ga", "Ga", "Ga", "Ga", "Ga", "Ga", "Ga", "Ga", "Ga", "Ga", "Ga", "Ga", "O", "O", "O", "O", "O", "O", "O", "O", "O", "O", "O", "O", "O", "O", "O", "O", "O", "O", "O", "O", "O", "O", "O", "O", "O", "O", "O", "O", "O", "O", "O", "O", "O", "O", "O", "O", "In", "In", "In", "Al", "Al", "Al", "In", "In", "In", "Al", "Al", "Al", "Al", "Al", "Al", "Al", "Al", "Al", "Al", "Al", "Al", "Al", "Al", "Al"], "cell": [[15.11886, 0.0, 0.0], [0.0, 3.1, 0.0], [5.929794, 0.0, 27.976059]], "positions": [[3.180868, 0.0, 1.055532], [6.698892, 0.0, 5.803737], [10.215054, 0.0, 10.531993], [11.216735, 1.55, 1.019869], [14.718812, 1.55, 5.753962], [3.124021, 1.55, 10.484187], [13.534663, 0.0, 0.916065], [1.919393, 0.0, 5.657468], [5.438695, -0.0, 10.400393], [5.829034, 1.55, 1.114584], [9.331073, 1.55, 5.891704], [12.836597, 1.55, 10.632982], [8.355974, -0.0, 1.391884], [11.860601, 0.0, 6.087454], [15.36339, 0.0, 10.810905], [0.871547, 1.55, 1.248087], [4.381823, 1.55, 5.966242], [7.899459, 1.55, 10.70431], [10.30935, -0.0, 3.395655], [13.812139, 0.0, 8.119106], [17.316766, 0.0, 12.814676], [2.654421, 1.55, 3.50225], [6.172057, 1.55, 8.240318], [9.682333, 1.55, 12.958473], [5.115185, 0.0, 3.806167], [8.634486, 0.0, 8.549092], [12.138076, -0.0, 13.290496], [12.836143, 1.55, 3.573579], [16.341666, 1.55, 8.314856], [4.724846, 1.55, 13.091977], [15.457686, -0.0, 3.674567], [3.854988, 0.0, 8.402823], [7.373012, -0.0, 13.151029], [7.429859, 1.55, 3.722373], [10.953927, 1.55, 8.452598], [14.456005, 1.55, 13.186691], [10.99466, 0.0, 27.932156], [8.590807, 0.0, 4.71872], [12.108742, 0.0, 9.451202], [18.81607, 1.55, 27.962135], [1.274288, 1.55, 4.718952], [4.793499, 1.55, 9.455623], [13.563998, -0.0, 4.755358], [17.081932, 0.0, 9.48784], [5.489014, -0.0, 14.250463], [5.760381, 1.55, 4.750937], [9.279591, 1.55, 9.487608], [12.786464, 1.55, 14.220485], [15.16718, -0.0, 1.812499], [3.558992, 0.0, 6.536476], [7.079299, -0.0, 11.28184], [7.46852, 1.55, 1.869069], [10.986874, 1.55, 6.600356], [14.497078, 1.55, 11.332384], [3.47458, 0.0, 2.92472], [6.994888, 0.0, 7.670085], [10.505559, 0.0, 12.394062], [11.175661, 1.55, 2.874177], [14.685865, 1.55, 7.606204], [3.08536, 1.55, 12.337491], [13.732393, -0.0, 15.291087], [17.230697, 0.0, 19.869343], [5.611503, -0.0, 24.466119], [6.662711, 1.55, 15.248209], [10.176048, 1.55, 19.837838], [13.666007, 1.55, 24.433869], [9.025889, -0.0, 15.124135], [12.538018, 0.0, 19.707956], [16.03468, 0.0, 24.291495], [16.451472, 1.55, 15.272585], [4.844621, 1.55, 19.825536], [8.353631, 1.55, 24.410856], [3.703581, 0.0, 15.544903], [7.208655, 0.0, 20.169739], [10.719135, 0.0, 24.765219], [11.36894, 1.55, 15.416214], [14.873575, 1.55, 20.02209], [18.371556, 1.55, 24.609013], [5.764539, -0.0, 17.417401], [9.275019, 0.0, 22.012881], [12.780093, -0.0, 26.637716], [13.230978, 1.55, 17.573606], [16.728958, 1.55, 22.16053], [20.233593, 1.55, 26.766405], [15.567854, -0.0, 17.891124], [19.064515, 0.0, 22.474663], [7.457785, 0.0, 27.058485], [8.130043, 1.55, 17.771763], [11.639052, 1.55, 22.357083], [15.151062, 1.55, 26.910034], [10.872171, 0.0, 17.7165], [14.371836, 0.0, 22.313276], [17.870141, 0.0, 26.891532], [17.936527, 1.55, 17.74875], [6.307625, 1.55, 22.344782], [9.820963, 1.55, 26.93441], [15.622982, -0.0, 14.175694], [3.995898, 0.0, 18.740799], [7.494759, -0.0, 23.334235], [8.327127, 1.55, 14.201346], [11.835534, 1.55, 18.793072], [15.332766, 1.55, 23.382322], [8.988915, 0.0, 18.848384], [12.487775, 0.0, 23.44182], [10.049758, 0.0, 0.030866], [16.269768, 1.55, 18.800298], [19.767, 1.55, 23.389547], [2.226753, 1.55, 0.005214], [10.629359, 0.0, 15.914973], [14.135456, 0.0, 20.515734], [17.632454, 0.0, 25.096645], [18.026892, 1.55, 15.97029], [6.405864, 1.55, 20.565902], [9.911622, 1.55, 25.15745], [13.97008, -0.0, 17.085975], [17.467077, 0.0, 21.666886], [5.854315, -0.0, 26.267646], [6.572052, 1.55, 17.025169], [10.07781, 1.55, 21.616717], [13.575642, 1.55, 26.21233]]}}, "run_times": ["r²SCAN relaxation of a strained layer in the DFT code, 2 runs (20 atoms): 16 to 24 s each on 16 vCPUs (AMD EPYC).", "r²SCAN bands and permittivity of a strained layer in the DFT code, 2 runs (20 atoms): 45 to 52 s each on 16 vCPUs (AMD EPYC, Intel Xeon).", "r²SCAN, HSE06, dielectric-dependent hybrid and spin–orbit levels of a strained layer in the DFT code, 2 runs (20 atoms): 43 to 88 s each on 16 vCPUs (Intel Xeon).", "r²SCAN relaxation of the superlattice (120 atoms): 51 s on 16 vCPUs (Intel Xeon)."]}